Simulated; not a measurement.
{"material": "Ga(010) on MoC(10−10) (tungsten carbide structure)", "family": "metal films on conducting carbides and nitrides", "design": {"metal": "Ga(010)", "substrate": "MoC(10-10)"}, "interface": "Ga(010) on MoC(10−10) (tungsten carbide structure)", "metal_structure": "α-gallium", "model": "A clean film on a clean face, at 0 K. It is strained to a common cell with at least six of its atoms to a layer, and never to a smaller one or a multiple of that, even where the two lattices match, so it usually meets the face at many different sites. The work of adhesion is the work to part them, or twice the metal's surface energy if that is less. The contact angle follows from it by the Young–Dupré equation.", "method": "r²SCAN+rVV10 with PAW at 450 eV, in the DFT code. The learned potential PET-MAD searched for the face's reconstruction and the film's placing, and DFT relaxed the lowest that it found, with the ceramic's lower half held and the film's outer layers rigid. There is no dipole correction. Each material's crystal and surface energy, and an insulator's band edges, were calculated once beforehand, and aren't among this design's timed runs.", "check_against_measurements": {"summary": "The work of adhesion was compared with published wetting, mostly read at second hand (Samsonov 1980, Xiao 1996, Nicholas 1998, Frage 2002, and others). Nearly all is of liquid drops, whose works were divided by 0.78, the median ratio of the liquids' measured tensions to the calculated surface energies. Only six pairs on these crystals were scored, too few for a verdict. Changes between Ag, Cu, Co and Ni on TiN were 0.89 J/m² off, against 1.68 for predicting none. The one change of substrate was 2.7 J/m² off, against a single doubtful angle for Co on ZrN, so the least change is supported only for a change of metal. On TiN and TiC, Ag, Cu, Co and Sn came out 0.5 to 1.2 J/m² too high. Pairs that reacted in the laboratory or were disputed were left out, though some are allowed here, such as Co on TiC. The angle was not scored, and the height is unchecked. Those six are all on the rock salt structure. Two that were found later, Cu on Mo₂C and Ag on Ti₂SnC, were missed by 0.1 and 0.2 J/m². The second was calculated to wet fully, so its value is just twice silver's surface energy. The other structures are unchecked, as are films of Sb, Bi and compounds.", "properties": {"work of adhesion": {"bar": "missed, with an error in a change of 1.30 J/m² where at most 0.45 was allowed, on 4 independent changes where 8 were needed", "least_change_taken_as_resolved": "1.5 J/m²"}}}, "known_limit": "The work to part is the strained film's, while the metal's surface energy is the unstrained one. The contact angle, the cap on the work of adhesion and any interface energy therefore mix the two, and may be biased where the strain changes the film's area by over 5%, as it does in this cell. The size of that bias wasn't calculated.", "caution": "Some of these results are doubtful; see the notes after them.", "work_of_adhesion_J_per_m2": 2.64, "work_to_part_J_per_m2": 2.67, "work_to_part_before_sides_relax_J_per_m2": 3.36, "work_to_part_by_PET_MAD_J_per_m2": 2.13, "given_back_as_sides_relax_J_per_m2": {"film": 0.42, "ceramic": 0.28}, "contact_angle_degrees": 0, "metal_surface_energy_J_per_m2": 1.32, "ceramic_surface_energy_mean_of_both_faces_J_per_m2": 3.73, "first_layer_above_highest_ceramic_atom_angstrom": 1.72, "first_layer_to_nearest_ceramic_atom": {"Ga–Mo": {"least_angstrom": 2.68, "mean_angstrom": 2.89, "film_atoms": 8, "film_atoms_near_the_least": 6, "near_means_within_angstrom": 0.35}, "Ga–C": {"least_angstrom": 1.98, "mean_angstrom": 2.07, "film_atoms": 8, "film_atoms_near_the_least": 8, "near_means_within_angstrom": 0.35}}, "in_the_top_angstrom_of_a_cell_of_the_bare_face": "1 C and 1 Mo", "area_angstrom2": 73.6, "film_principal_strains": [-0.0294, -0.0534], "angle_as_laid_between_film_shortest_in_plane_bond_and_face_shortest_repeat_degrees": 34.3, "k_mesh": [3, 3, 1], "crystals": ["MoC is indexed in P-6m2, with a = 2.906 Å, c = 2.815 Å, as DFT relaxed it. It started from the Materials Project's entry mp-2305, which PET-MAD relaxed first.", "Ga is indexed in Cmce, with a = 4.461 Å, b = 7.564 Å, c = 4.491 Å, as DFT relaxed it."], "structure_relaxed_by_PET_MAD": {"cell_angstrom": [[0.0, 8.445, 0.0], [-8.718, 0.0, 0.0], [0.0, 0.0, 30.408]], "elements": ["Mo", "Mo", "Mo", "Mo", "Mo", "Mo", "Mo", "Mo", "Mo", "C", "C", "C", "C", "C", "C", "C", "C", "C", "Mo", "Mo", "Mo", "Mo", "Mo", "Mo", "Mo", "Mo", "Mo", "C", "C", "C", "C", "C", "C", "C", "C", "C", "Mo", "Mo", "Mo", "Mo", "Mo", "Mo", "Mo", "Mo", "Mo", "C", "C", "C", "C", "C", "C", "C", "C", "C", "Mo", "Mo", "Mo", "Mo", "Mo", "Mo", "Mo", "Mo", "Mo", "C", "C", "C", "C", "C", "C", "C", "C", "C", "Ga", "Ga", "Ga", "Ga", "Ga", "Ga", "Ga", "Ga", "Ga", "Ga", "Ga", "Ga", "Ga", "Ga", "Ga", "Ga", "Ga", "Ga", "Ga", "Ga", "Ga", "Ga", "Ga", "Ga", "Ga", "Ga", "Ga", "Ga", "Ga", "Ga", "Ga", "Ga", "Ga", "Ga", "Ga", "Ga", "Ga", "Ga", "Ga", "Ga", "Ga", "Ga", "Ga", "Ga", "Ga", "Ga", "Ga", "Ga"], "positions_angstrom": [[-1.448, 1.409, 5.885], [-4.354, 1.409, 5.885], [-7.26, 1.409, 5.885], [-1.448, 4.224, 5.885], [-4.354, 4.224, 5.885], [-7.26, 4.224, 5.885], [-1.448, 7.038, 5.885], [-4.354, 7.038, 5.885], [-7.26, 7.038, 5.885], [-2.902, 2.816, 5.5], [-5.808, 2.816, 5.5], [-8.713, 2.816, 5.5], [-2.902, 5.631, 5.5], [-5.808, 5.631, 5.5], [-8.713, 5.631, 5.5], [-2.902, 0.001, 5.5], [-5.808, 0.001, 5.5], [-8.713, 0.001, 5.5], [-8.718, 8.444, 8.004], [-2.906, 8.444, 8.004], [-5.812, 8.444, 8.004], [-8.718, 2.814, 8.004], [-2.906, 2.814, 8.004], [-5.812, 2.814, 8.004], [-8.718, 5.629, 8.004], [-2.906, 5.629, 8.004], [-5.812, 5.629, 8.004], [-1.453, 1.407, 8.832], [-4.359, 1.407, 8.832], [-7.265, 1.407, 8.832], [-1.453, 4.222, 8.832], [-4.359, 4.222, 8.832], [-7.265, 4.222, 8.832], [-1.453, 7.037, 8.832], [-4.359, 7.037, 8.832], [-7.265, 7.037, 8.832], [-1.454, -0.003, 10.504], [-4.356, -0.002, 10.509], [-7.265, -0.002, 10.502], [-1.458, 2.814, 10.502], [-4.368, 2.814, 10.507], [-7.264, 2.814, 10.498], [-1.453, 5.63, 10.506], [-4.355, 5.628, 10.51], [-7.266, 5.628, 10.503], [-2.909, 1.396, 11.34], [-5.815, 1.411, 11.341], [-0.003, 1.396, 11.33], [-2.908, 4.223, 11.344], [-5.815, 4.205, 11.339], [-0.003, 4.22, 11.333], [-2.902, 7.029, 11.355], [-5.811, 7.03, 11.333], [-0.001, 7.032, 11.336], [-0.004, -0.005, 13.024], [-2.901, -0.002, 13.046], [-5.818, 0.0, 13.001], [0.003, 2.807, 12.996], [-2.902, 2.809, 13.006], [-5.827, 2.811, 13.079], [-0.003, 5.623, 13.025], [-2.9, 5.62, 13.06], [-5.818, 5.617, 12.999], [-1.46, 1.412, 13.743], [-4.358, 1.401, 13.808], [-7.288, 1.379, 13.786], [-1.451, 4.193, 13.764], [-4.357, 4.214, 13.81], [-7.289, 4.232, 13.777], [-1.453, 7.033, 13.807], [-4.377, 7.028, 13.79], [-7.24, 7.026, 13.732], [-8.109, 9.576, 15.628], [-12.728, 8.644, 15.5], [-8.238, 4.467, 15.562], [-12.668, 5.407, 15.539], [-9.55, 7.066, 15.682], [-14.841, 7.012, 15.416], [-10.304, 11.197, 15.377], [-13.644, 11.268, 15.576], [-5.858, 9.124, 17.254], [-10.216, 9.265, 17.268], [-5.871, 5.052, 17.256], [-10.218, 4.932, 17.267], [-7.642, 7.114, 17.355], [-11.719, 7.109, 17.313], [-7.255, 11.334, 17.354], [-11.874, 11.354, 17.335], [-8.138, 7.11, 19.701], [-12.497, 7.11, 19.701], [-8.138, 11.333, 19.701], [-12.497, 11.333, 19.701], [-9.576, 9.222, 19.701], [-13.935, 9.222, 19.701], [-9.576, 4.999, 19.701], [-13.935, 4.999, 19.701], [-5.958, 7.11, 21.126], [-10.317, 7.11, 21.126], [-5.958, 11.333, 21.126], [-10.317, 11.333, 21.126], [-7.396, 9.222, 21.126], [-11.755, 9.222, 21.126], [-7.396, 4.999, 21.126], [-11.755, 4.999, 21.126], [-8.138, 9.222, 23.483], [-12.497, 9.222, 23.483], [-8.138, 4.999, 23.483], [-12.497, 4.999, 23.483], [-9.576, 7.11, 23.483], [-13.935, 7.11, 23.483], [-9.576, 11.333, 23.483], [-13.935, 11.333, 23.483], [-5.958, 9.222, 24.908], [-10.317, 9.222, 24.908], [-5.958, 4.999, 24.908], [-10.317, 4.999, 24.908], [-7.396, 7.11, 24.908], [-11.755, 7.11, 24.908], [-7.396, 11.333, 24.908], [-11.755, 11.333, 24.908]]}, "structure_relaxed_by_DFT": {"cell_angstrom": [[0.0, 8.445, 0.0], [-8.718, 0.0, 0.0], [0.0, 0.0, 30.408]], "elements": ["Mo", "Mo", "Mo", "Mo", "Mo", "Mo", "Mo", "Mo", "Mo", "C", "C", "C", "C", "C", "C", "C", "C", "C", "Mo", "Mo", "Mo", "Mo", "Mo", "Mo", "Mo", "Mo", "Mo", "C", "C", "C", "C", "C", "C", "C", "C", "C", "Mo", "Mo", "Mo", "Mo", "Mo", "Mo", "Mo", "Mo", "Mo", "C", "C", "C", "C", "C", "C", "C", "C", "C", "Mo", "Mo", "Mo", "Mo", "Mo", "Mo", "Mo", "Mo", "Mo", "C", "C", "C", "C", "C", "C", "C", "C", "C", "Ga", "Ga", "Ga", "Ga", "Ga", "Ga", "Ga", "Ga", "Ga", "Ga", "Ga", "Ga", "Ga", "Ga", "Ga", "Ga", "Ga", "Ga", "Ga", "Ga", "Ga", "Ga", "Ga", "Ga", "Ga", "Ga", "Ga", "Ga", "Ga", "Ga", "Ga", "Ga", "Ga", "Ga", "Ga", "Ga", "Ga", "Ga", "Ga", "Ga", "Ga", "Ga", "Ga", "Ga", "Ga", "Ga", "Ga", "Ga"], "positions_angstrom": [[-1.448, 1.409, 5.885], [-4.354, 1.409, 5.885], [-7.26, 1.409, 5.885], [-1.448, 4.224, 5.885], [-4.354, 4.224, 5.885], [-7.26, 4.224, 5.885], [-1.448, 7.038, 5.885], [-4.354, 7.038, 5.885], [-7.26, 7.038, 5.885], [-2.902, 2.816, 5.5], [-5.808, 2.816, 5.5], [-8.713, 2.816, 5.5], [-2.902, 5.631, 5.5], [-5.808, 5.631, 5.5], [-8.713, 5.631, 5.5], [-2.902, 0.001, 5.5], [-5.808, 0.001, 5.5], [-8.713, 0.001, 5.5], [-8.718, 8.444, 8.004], [-2.906, 8.444, 8.004], [-5.812, 8.444, 8.004], [-8.718, 2.814, 8.004], [-2.906, 2.814, 8.004], [-5.812, 2.814, 8.004], [-8.718, 5.629, 8.004], [-2.906, 5.629, 8.004], [-5.812, 5.629, 8.004], [-1.453, 1.407, 8.832], [-4.359, 1.407, 8.832], [-7.265, 1.407, 8.832], [-1.453, 4.222, 8.832], [-4.359, 4.222, 8.832], [-7.265, 4.222, 8.832], [-1.453, 7.037, 8.832], [-4.359, 7.037, 8.832], [-7.265, 7.037, 8.832], [-1.453, -0.002, 10.522], [-4.358, -0.001, 10.526], [-7.261, -0.0, 10.521], [-1.457, 2.813, 10.517], [-4.363, 2.814, 10.528], [-7.262, 2.814, 10.521], [-1.452, 5.631, 10.522], [-4.358, 5.63, 10.528], [-7.261, 5.63, 10.521], [-2.912, 1.402, 11.35], [-5.811, 1.408, 11.37], [0.001, 1.404, 11.346], [-2.91, 4.224, 11.353], [-5.81, 4.219, 11.368], [-0.0, 4.225, 11.343], [-2.901, 7.038, 11.366], [-5.805, 7.036, 11.355], [0.001, 7.039, 11.355], [-0.003, 0.006, 13.024], [-2.892, 0.007, 13.04], [-5.818, -0.003, 13.026], [0.007, 2.817, 12.996], [-2.907, 2.813, 13.011], [-5.823, 2.814, 13.066], [-0.002, 5.625, 13.02], [-2.883, 5.622, 13.043], [-5.815, 5.627, 13.022], [-1.462, 1.43, 13.72], [-4.362, 1.389, 13.832], [-7.285, 1.39, 13.782], [-1.452, 4.19, 13.747], [-4.369, 4.229, 13.825], [-7.28, 4.237, 13.767], [-1.421, 7.045, 13.795], [-4.337, 7.036, 13.806], [-7.252, 7.04, 13.716], [-7.854, 9.985, 15.698], [-12.937, 8.483, 15.45], [-8.044, 4.394, 15.634], [-12.778, 5.596, 15.446], [-9.724, 6.89, 15.73], [-15.376, 6.941, 15.601], [-10.257, 11.194, 15.354], [-13.333, 11.277, 15.504], [-5.684, 9.232, 17.34], [-10.212, 9.309, 17.287], [-5.69, 5.31, 17.341], [-9.978, 4.886, 17.327], [-8.001, 7.933, 17.431], [-11.766, 7.108, 17.338], [-6.883, 11.544, 17.502], [-11.717, 11.459, 17.383], [-7.936, 7.199, 19.767], [-12.295, 7.199, 19.767], [-7.936, 11.421, 19.767], [-12.295, 11.421, 19.767], [-9.374, 9.31, 19.767], [-13.733, 9.31, 19.767], [-9.374, 5.088, 19.767], [-13.733, 5.088, 19.767], [-5.756, 7.199, 21.192], [-10.115, 7.199, 21.192], [-5.756, 11.421, 21.192], [-10.115, 11.421, 21.192], [-7.194, 9.31, 21.192], [-11.553, 9.31, 21.192], [-7.194, 5.088, 21.192], [-11.553, 5.088, 21.192], [-7.936, 9.31, 23.549], [-12.295, 9.31, 23.549], [-7.936, 5.088, 23.549], [-12.295, 5.088, 23.549], [-9.374, 7.199, 23.549], [-13.733, 7.199, 23.549], [-9.374, 11.421, 23.549], [-13.733, 11.421, 23.549], [-5.756, 9.31, 24.974], [-10.115, 9.31, 24.974], [-5.756, 5.088, 24.974], [-10.115, 5.088, 24.974], [-7.194, 7.199, 24.974], [-11.553, 7.199, 24.974], [-7.194, 11.421, 24.974], [-11.553, 11.421, 24.974]]}, "work_of_adhesion_is_capped": "The calculated work to part is larger than the metal's own work of cohesion, so the work of adhesion is the latter. The work to part is the interface's, and a margin of under about 0.1 J/m² doesn't settle which would break first.", "notes_on_the_results": {"warnings": ["The first layer's atoms have moved sideways against one another by 0.8 Å in rms, so that layer has turned or rearranged under the rest of the film, and the results are for that structure. In PET-MAD this placing takes 2.13 J/m² to part, against a median of 2.13 for all 16.", "Ga(010) is a costly face of α-Ga (1.32 J/m², against 0.75 for (100) by the same method), so it overstates how strongly gallium can hold."]}, "run_times": ["search of a film's placings with PET-MAD (120 atoms): 125 s on 16 vCPUs (AMD EPYC).", "r²SCAN+rVV10 relaxation of a slab, 6 runs (48 to 120 atoms): 55 to 792 s each on 16 vCPUs (AMD EPYC, Intel Xeon)."]}